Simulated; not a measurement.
{"formula": "Ca2Ag4GaAl3", "space_group": "P-4m2", "property": "plasma frequency and Fermi velocity", "method": {"name": "r²SCAN", "program": "The DFT code and BoltzTraP2 26.3.1", "known_error": "In our tests on 28 metals, its plasma frequencies missed the measured ones by 13% in the median and were mostly too high, most of all in the magnets Fe and FeSn, at 1.7 and 2.6 times the measured."}, "notes": ["BoltzTraP2 interpolated the bands from 1632 irreducible k-points. The sums over the Fermi surface are at 300 K, without spin–orbit coupling. The plasma frequency is Drude's, unscreened. All electrons are taken to have one mean free path λ, which isn't calculated. Correlations that make electrons heavier are left out."], "values": {"plasma_frequency_eV": 5.76, "rms_fermi_velocity_1e5_m_per_s": 7.65, "resistivity_times_mean_free_path_1e-16_ohm_m2": 11.9, "lowest_plasma_frequency_eV": 4.25, "highest_plasma_frequency_eV": 6.39, "resistivity_times_mean_free_path_along_best_axis_1e-16_ohm_m2": 9.65, "resistivity_times_mean_free_path_along_worst_axis_1e-16_ohm_m2": 21.9}, "structure": {"cell": {"a": 4.326, "c": 11.011}, "sites": [["Ca", "2g", 0, 0.5, 0.2534], ["Ag", "1a", 0, 0, 0], ["Ag", "1b", 0.5, 0.5, 0], ["Ag", "2g", 0, 0.5, 0.6374], ["Ga", "1c", 0.5, 0.5, 0.5], ["Al", "1d", 0, 0, 0.5], ["Al", "2g", 0, 0.5, 0.8683]], "relaxed_in": "r²SCAN", "starting_structure": "a calculated one from the Alexandria database"}, "ground_state": {"method": "r²SCAN", "program": "dft", "energy_above_hull_meV_per_atom": 86, "magnetic_order": "none"}, "notes_on_the_results": {"notes": ["The plasma frequency is 6.39 eV in the ab plane and 4.25 along c, with a root mean square of 5.76. On their own k-mesh, these sums have 0.45 states per eV and atom at the Fermi level.", "The resistivity times λ is 9.65 × 10⁻¹⁶ Ω m² in the ab plane and 21.9 along c, with a harmonic mean of 11.9."]}, "run_times": {"this_property": ["r²SCAN single point with band energies (10 atoms, 256 k-points, bands at 50 k-points): 18 s on 4 vCPUs (AMD EPYC).", "r²SCAN single point with band energies, 9 runs (10 atoms, 256 k-points): from 13 s (bands at 252 k-points) to 36 s (bands at 320 k-points) on 16 vCPUs (AMD EPYC), summing to 3.8 min.", "BoltzTraP2, band interpolation and Boltzmann transport, 5 runs (10 atoms, 8 bands): from 7 s (50 irreducible k-points) to 28 s (1,632 irreducible k-points) on 4 vCPUs (AMD EPYC), summing to 69 s.", "Together these used 66 vCPU-minutes."]}}